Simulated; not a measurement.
{"formula": "BaYMn2O6", "space_group": "C2/m", "property": "plasma frequency and Fermi velocity", "method": {"name": "r²SCAN+U (U = 1.7 eV on Mn)", "program": "The DFT code and BoltzTraP2 26.3.1", "known_error": "In our tests on 28 metals, its plasma frequencies missed the measured ones by 13% in the median and were mostly too high, most of all in the magnets Fe and FeSn, at 1.7 and 2.6 times the measured."}, "notes": ["BoltzTraP2 interpolated the bands from 5348 irreducible k-points. The sums over the Fermi surface are at 300 K, without spin–orbit coupling. The plasma frequency is Drude's, unscreened. All electrons are taken to have one mean free path λ, which isn't calculated. Correlations that make electrons heavier are left out.", "These figures depend on the U, and this method can leave a real Mott insulator metallic.", "These are the figures of the magnetic order that is given, and can change much with that order.", "The remaining notes are on the crystal's structure and ground state.", "r²SCAN+U can choose the wrong magnetic order, or give one to a crystal that really has none."], "caution": "The crystal's structure or ground state is in some doubt; see the notes after the results.", "structure": {"cell": {"a": 7.846, "b": 7.672, "c": 7.717, "beta": 90.47}, "sites": [["Ba", "4i", 0.2474, 0, 0.4954], ["Y", "4i", 0.2333, 0, 0.9933], ["Mn", "8j", 0.0011, 0.251, 0.2418], ["O", "4g", 0, 0.1974, 0], ["O", "4h", 0, 0.2677, 0.5], ["O", "4i", 0.0282, 0, 0.7436], ["O", "4i", 0.4712, 0, 0.8049], ["O", "8j", 0.2482, 0.2758, 0.7849]], "relaxed_in": "r²SCAN+U (U = 1.7 eV on Mn)", "starting_structure": "a calculated one from the Materials Project"}, "values": {"plasma_frequency_eV": 3.07, "rms_fermi_velocity_1e5_m_per_s": 5.77, "resistivity_times_mean_free_path_1e-16_ohm_m2": 31.5, "lowest_plasma_frequency_eV": 2.78, "highest_plasma_frequency_eV": 3.4, "resistivity_times_mean_free_path_along_best_axis_1e-16_ohm_m2": 29.1, "resistivity_times_mean_free_path_along_worst_axis_1e-16_ohm_m2": 34.3, "spin_polarisation_of_current_percent": 100}, "ground_state": {"method": "r²SCAN+U", "program": "dft", "energy_above_hull_meV_per_atom": 60, "magnetic_order": "ferromagnetic"}, "notes_on_the_results": {"notes": ["The plasma frequency is 3.40 eV normal to the bc plane, 2.99 along c and 2.78 along b, with a root mean square of 3.07.", "The resistivity times λ is 29.1 × 10⁻¹⁶ Ω m² at 5° from the normal to the bc plane, 31.7 at 5° from c and 34.3 along b, with a harmonic mean of 31.5.", "The mean plasma frequency is 3.07 eV for the majority spin and 0.00 eV for the minority spin, which add in squares. In these sums the two spins have 0.13 and 0.00 states per eV and atom. With one relaxation time, the current's spin polarisation is 100%, in favour of the majority spin.", "The remaining notes are on the crystal's structure and ground state.", "The crystal comes out as a metal with its U, which suits insulators: a U favours moments, and an order of charges or orbitals that would open a gap can be missed."]}, "run_times": {"this_property": ["r²SCAN+U single point with band energies, 23 runs (20 atoms, 392 k-points, spin-polarised): from 55 s (bands at 86 k-points) to 1.8 min (bands at 454 k-points) on 16 vCPUs (AMD EPYC), summing to 29 min.", "BoltzTraP2, band interpolation and Boltzmann transport, 4 runs (20 atoms, 4 bands): from 4 s (242 irreducible k-points) to 16 s (1,814 irreducible k-points) on 4 vCPUs (AMD EPYC), summing to 30 s.", "BoltzTraP2, band interpolation and Boltzmann transport (20 atoms, 4 bands, 5,348 irreducible k-points): 93 s on 32 vCPUs (AMD EPYC).", "Together these used 8.5 vCPU-hours."]}}